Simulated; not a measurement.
{"formula": "KPbSbBr6", "space_group": "P-31c", "property": "refractive index and optical absorption", "method": {"name": "r²SCAN with spin–orbit coupling, by independent particles, with the shift that would give HSE06's gap without the coupling, and without excitons, local fields or phonons", "program": "dft", "known_error": "In our tests it missed 15 measured gaps of compounds of Tl, Pb or Bi by 0.4 eV on average, mostly too low, and eight refractive indices were 4% too high."}, "notes": ["Each transition is smeared by 0.1 eV, which limits how well an onset is placed.", "In our tests on five halides of Tl or Pb, HSE06's gap with the coupling was 0.4 to 1.0 eV narrower than the measured one.", "The remaining notes are on the crystal's structure and ground state.", "Without spin–orbit coupling, the gap in r²SCAN+rVV10 of a halide of Tl or Pb is typically about 10% too narrow.", "With spin–orbit coupling a gap in r²SCAN+rVV10 is usually too narrow, so it needn't be nearer the real one than the gap without."], "values": {"refractive_index_at_long_wavelengths": 2.12, "electronic_permittivity": 4.47, "refractive_index_at_589_nm": 2.26, "refractive_index_at_589_nm_by_polarisation": {"across c": 2.27, "along c": 2.22}, "birefringence_at_long_wavelengths": 0.035, "birefringence_at_589_nm": 0.048, "abbe_number": 9.7, "onset_of_direct_absorption_at_1_per_μm_eV": 3.13, "onset_above_band_gap_eV": 0.05, "onset_of_direct_absorption_at_10_per_μm_eV": 3.39, "direct_absorption_at_589_nm_per_μm": 0, "efficiency_of_an_ideal_solar_cell_0.5_μm_thick_by_direct_absorption_percent": 3.3}, "structure": {"cell": {"a": 7.509, "c": 13.553}, "sites": [["K", "2b", 0, 0, 0], ["Pb", "2c", "1/3", "2/3", 0.25], ["Sb", "2d", "2/3", "1/3", 0.25], ["Br", "12i", 0.0213, 0.3754, 0.6268]], "relaxed_in": "r²SCAN+rVV10", "starting_structure": "a calculated one from the Alexandria database"}, "ground_state": {"method": "r²SCAN+rVV10", "program": "dft", "energy_above_hull_meV_per_atom": 43, "magnetic_order": "none"}, "notes_on_the_results": {"notes": ["Every transition is moved up by 0.42 eV, which without the coupling would make the least direct gap 3.44 eV, as in HSE06. The coupling narrows r²SCAN's least direct gap by 0.36 eV, to 2.67 eV, which the shift makes 3.08 eV. It narrows r²SCAN's band gap by 0.36 eV, and the same change turns the 3.44 eV in HSE06 into 3.08 eV.", "The polarisations' onsets lie close together: their spread, from where one reaches 1 per μm to where all do, is 0.04 eV.", "Up to 10 eV, the mean ε₂, smoothed by 0.1 eV, has peaks of 5.6 at 4.3 eV, 7.6 at 5.9 eV and 3.3 at 6.8 eV.", "Sunlight (AM1.5G) offers 1.4 mA/cm² above the band gap of 3.08 eV, of which a film 500 nm thick on a mirror, with no reflection at its front, absorbs 1.3. With only the radiative loss of a perfect absorber with that gap, a film's efficiency would be 3.3%.", "Without the coupling, by the same functional and shift, absorption would reach 1 per μm at 3.52 eV, which is 0.08 eV above its band gap of 3.44 eV; the spread between polarisations would be 0.16 eV; the index at 589 nm would be 2.21; the Abbe number would be 11.6; a film's efficiency would be 1.2%."]}, "run_times": {"this_property": ["r²SCAN single point, 2 runs (18 atoms): 11 s (18 k-points) and 16 s (75 k-points) on 4 vCPUs (Intel Xeon).", "r²SCAN single point with band energies (18 atoms, 18 k-points, bands at 28 k-points): 17 s on 16 vCPUs (Intel Xeon).", "r²SCAN single point with band energies (18 atoms, 18 k-points, bands at 3 k-points): 22 s on 4 vCPUs (Intel Xeon).", "HSE06 single point with band energies (18 atoms, 18 k-points, bands at 3 k-points): 32 s on 32 vCPUs (Intel Xeon).", "r²SCAN+SOC single point with band energies (18 atoms, 18 k-points, with a search for the band edges over many further k-points): 40 s on 16 vCPUs (Intel Xeon).", "r²SCAN+SOC single point with independent-particle optics (18 atoms, 48 k-points, 1,296-point k-mesh for the optics, 384 bands): 16 min on 16 vCPUs (Intel Xeon).", "r²SCAN single point with independent-particle optics (18 atoms, 48 k-points, 1,296-point k-mesh for the optics, 192 bands): 1.8 min on 16 vCPUs (Intel Xeon).", "r²SCAN single point with independent-particle optics (18 atoms, 32 k-points, 192 bands, k·p interpolation between the k-points): 70 s on 4 vCPUs (Intel Xeon).", "Together these used 5.5 vCPU-hours."]}}